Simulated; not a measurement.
{"formula": "MgHg4S5", "space_group": "I-4m2", "property": "point defect", "of": {"defect": "Hg vacancy", "site": ["Hg", "4e", 0, 0, 0.1988]}, "method": {"name": "HSE06 supercell at one k-point, with the atoms held where r²SCAN+rVV10 left them after a search in PBEsol, and corrected for its size", "program": "VASP 6.6.1, with our DFT code for the band gap and the permittivities, and pydefect 0.10.1 for the correction", "known_error": "This sort of defect wasn't checked systematically, but donors' levels deeper than 0.1 eV were 0.3 eV from measured ones on average, and anion vacancies' 0.5 eV."}, "notes": ["At a charge of 0 or above, the vacancy's holes can bond the anions around it in many ways. So further starting structures brought those anions together, or moved one towards the empty site. The most promising new structures, if any, were also relaxed in r²SCAN+rVV10, and count where it finds them clearly lower. A still lower one isn't ruled out.", "Only the nearest neighbours are listed, so longer bonds may be left out."], "caution": "Some of these results are doubtful; see the notes after them.", "values": {"host_band_gap_eV": 0.96, "stable_charges": null, "transition_levels": [{"charges": "+4/+2", "above_valence_band_eV": null, "below_conduction_band_eV": null}, {"charges": "+2/0", "above_valence_band_eV": null, "below_conduction_band_eV": null}, {"charges": "0/-2", "above_valence_band_eV": null, "below_conduction_band_eV": null}]}, "structure": {"cell": {"a": 4.144, "c": 29.047}, "sites": [["Mg", "2a", 0, 0, 0], ["Hg", "4e", 0, 0, 0.1988], ["Hg", "4e", 0, 0, 0.4037], ["S", "2c", 0, 0.5, 0.25], ["S", "4f", 0, 0.5, 0.0448], ["S", "4f", 0, 0.5, 0.6476]], "relaxed_in": "r²SCAN+rVV10", "starting_structure": "a calculated one, made by putting other elements into a structure from the Materials Project or the Crystallography Open Database and relaxing it with the learned potential PET-OMat"}, "ground_state": {"method": "r²SCAN+rVV10", "program": "our DFT code", "energy_above_hull_meV_per_atom": 50, "magnetic_order": "none"}, "notes_on_the_results": {"notes": ["Charges from +4 to −2 were calculated, in a supercell of 90 atoms whose images lie 12.4 Å apart. There, at one mean-value k-point, away from Γ, VASP relaxed 32 defect structures with PBEsol, and then, with r²SCAN+rVV10, the best at each charge that the defect held. A relaxation stops, often at its first step in the second functional, once it is predicted to gain under 4 meV more in the first or 8 meV in the second, and that gain is counted. One that runs out of steps may have up to 50 meV left. The size correction (after Kumagai and Oba) uses a static permittivity taken as 13.9 to 17.4 by axis. In our DFT code's perturbation theory with r²SCAN a polar vibration is too near zero in frequency to fix the permittivity, and that vibration is taken as real and very soft. That functional gives this crystal a direct gap of only 0.41 eV, so the permittivity is a rough one, from a coarse k-mesh that avoids the points of high symmetry. Of two sites it is on the one that is lowest at a charge of −2, by 0.19 eV in PBEsol. Its other charges were started only there, and on another site its levels may differ.", "VASP then ran HSE06 on six of the defect's structures and on the perfect cell, with the atoms held. Those are the states that were stable in r²SCAN or might become so, and the hybrid hasn't tested any other charge. The valence-band top is the perfect cell's highest level, moved by r²SCAN's step from its k-point to the true top, and the gap of 1.0 eV is HSE06's by our DFT code. These values leave out spin–orbit coupling, which narrows the ground state's gap by 0.06 eV.", "As the Fermi level rises through the gap, the defect's charge seems to go from +4 to +2, then 0, then −2. (+4/+2) isn't settled, and came out 0.54 eV above the valence-band top and 0.42 eV below the conduction-band bottom. It takes more than one electron at once (negative U), and there the charge +3 lies 0.30 eV higher. (+2/0) isn't settled, and came out 0.65 eV above the valence-band top and 0.31 eV below the conduction-band bottom. It takes more than one electron at once (negative U), and there the charge +1 lies 0.29 eV higher by a hydrogen-like estimate. (0/−2) isn't settled: at a charge of −1, its hole might trap itself in so polar a crystal, and no distortion that would trap it was calculated. Whatever that state's energy, the charges 0 and −2 cross 0.71 eV above the valence-band top and 0.25 eV below the conduction-band bottom. The charge of 0 may not be stable at all, since the state at a charge of −1 may lie lower.", "Counting from the valence-band top, the study from r²SCAN+rVV10's energies, in the same gap, has (+4/+2) at 0.28 eV; (+2/−2) unsettled at 0.58 eV.", "At a charge of −2, its 4 nearest S (at first 2.55 Å away) move about 0.35 Å inwards. At a charge of 0, one S atom nearby moves 1.0 Å towards the site, and then has 1 S at 2.08 Å, while one other S atom moves 1.0 Å towards the site. At a charge of +2, one S atom nearby moves 2.4 Å, into the empty site, and then has 2 S at 2.04 to 2.09 Å. At a charge of +4, one S atom nearby moves 2.3 Å, into the empty site, and then has 2 S at 1.98 to 2.10 Å, while one other S atom moves 2.1 Å towards the site, and 4 atoms have between them formed 3 S–S bonds of 1.98 to 2.11 Å.", "The remaining notes are on the crystal's structure and ground state.", "In r²SCAN+rVV10, a gap as narrow as this crystal's is often half the real one, or less."]}, "run_times": {"this_property": ["Our DFT code, r²SCAN single point, 2 runs (10 atoms): 4 s (49 k-points) and 10 s (243 k-points) on 4 vCPUs (AMD EPYC 9R45).", "Our DFT code, r²SCAN single point with band energies, 3 runs (10 atoms): from 8 s (128 k-points, bands at 3 k-points) to 31 s (128 k-points, bands at 74 k-points) on 4 vCPUs, summing to 49 s.", "Our DFT code, HSE06 single point (10 atoms, 81 k-points): 61 s on 16 vCPUs (AMD EPYC).", "Our DFT code, r²SCAN DFPT permittivity and Born charges with their ground state (10 atoms, 49 k-points): 2.2 min on 16 vCPUs (AMD EPYC).", "Our DFT code, r²SCAN DFPT Γ-point phonons with their ground state (10 atoms, 49 k-points): 12 min on 16 vCPUs (AMD EPYC).", "pydefect, finite-size charge corrections, 34 runs: 2 to 3 s each on 4 vCPUs, summing to 84 s.", "Its runs, timed or not, include those on the perfect crystal, and the semilocal search for the defect's structures."]}}